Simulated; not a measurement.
{"material": "CaAu₅ on BeTe(001)", "family": "metallic compounds on III–V and II–VI semiconductors", "design": {"semiconductor": "BeTe", "face": "(001)", "contact": "CaAu5"}, "name": "CaAu₅ on BeTe(001)", "semiconductor": "BeTe", "semiconductor_face": "(001)", "contact": "CaAu5", "contact_structure": "relaxed from COD 1510549", "contact_space_group": "F-43m", "spin": "none, so any magnetic order is left out", "terminating_element": null, "segregated_element": null, "method": "Periodic cells of alternating semiconductor and contact, each with two interfaces and its own orientation of the contact, which takes the strain. The learned potential PET-MAD chose each cell's endings and arrangement. Our DFT code then relaxed all but the semiconductor's middle in r²SCAN (PAW, 480 eV). A barrier joins r²SCAN's Fermi level to the bulk's HSE06 band edges through the electrostatic potential in that middle, with spin–orbit coupling in the valence edge. It and the interface energy are means of the cell's two interfaces. The interface energy is against the bulk semiconductor and the strained contact, whose strain energy is the learned potential's, at the chemical potentials given, which are in the middle of any range that is left free, and against the pure element for any added atoms. That with no reservoir has each cell at the potentials that favour it least, of those that the two crystals allow. A relaxation has settled once its forces are under 0.12 eV/Å and the next step promises under 0.03 eV, or once they are under 0.35 eV/Å and two steps have gained under 0.03 eV.", "check_against_measurements": {"summary": "This method failed its comparison with measurements on such contacts. Against 47 published barriers of cleanly laid contacts on III–V crystals, nearly all pure metals and two on an antimony-covered face, it was 0.30 eV off (root mean square), and 0.19 eV too low on average. The difference between two contacts on one crystal was 0.22 eV off, which is worse than the 0.17 eV of predicting none, though the difference between two semiconductors under one metal did beat that. These compounds, the ordered alloys and interface energies are unchecked. So these values are this method's, and aren't known to be a real contact's.", "properties": {}}, "notes": ["every interface is clean and at 0 K; the search lets the outer 3 to 4 Å of each crystal mix, which for a reactive metal can take up most or all of the contact, as that may be only 11 Å thick", "the search is short and can miss the lowest arrangement, and the barriers have no image lowering or band bending", "the k-mesh is shifted to leave out the zone's centre, so states at a band's very edge aren't sampled; a negative barrier means that the Fermi level lies in the band, and its size is rough", "VASP supplied the band edges' small steps from the k-mesh to the true extrema, and the spin–orbit shift", "the comparison with measurements above has no II–VI crystal; in a separate one, electron barriers on ZnS, ZnTe and CdTe were nearly 0.4 eV too low"], "caution": "Some of these results are doubtful; see the notes after them.", "electron_barrier_eV": 1.66, "hole_barrier_eV": 0.75, "hse06_band_gap_eV": 2.41, "interface_energy_J_per_m2": -0.11, "interface_energy_with_no_reservoir_J_per_m2": 0.8, "values_are": "means over the cells", "cells_without_a_result": 0, "barrier_standard_error_eV": 0.12, "barrier_standard_error_is": "from the difference between a cell's two interfaces", "chemical_potentials_against_the_elements_eV": {"Be": -0.47, "Te": -0.47, "Ca": -1.34, "Au": -0.27}, "cells": [{"contact_face": "(111)", "contact_strains_percent": [2.7, -1.2], "area_angstrom2": 80.1, "formula": "Au44Be40Ca14Te45", "electron_barrier_eV": 1.68, "hole_barrier_eV": 0.73, "interface_energy_J_per_m2": -0.18, "rough_electron_barriers_at_the_semiconductors_upper_and_lower_faces_from_the_field_in_its_middle_eV": [1.92, 1.43], "k_mesh": [6, 2, 1], "largest_force_eV_per_angstrom": 0.083, "relaxation_settled": true, "thickest_mixed_layer_angstrom": 0.0, "contact_atoms": 58, "contact_atoms_over_3.6_angstrom_from_the_semiconductors": 46, "structure_from_the_learned_potential": {"lattice_angstrom": [[4.002, 4.002, 0.0], [-12.007, 8.005, 0.0], [5.167, -0.835, 40.145]], "species": ["Au", "Au", "Au", "Au", "Au", "Au", "Au", "Au", "Au", "Au", "Au", "Au", "Au", "Ca", "Ca", "Ca", "Ca", "Au", "Te", "Te", "Te", "Te", "Te", "Be", "Be", "Be", "Be", "Be", "Te", "Te", "Te", "Te", "Te", "Be", "Be", "Be", "Be", "Be", "Te", "Te", "Te", "Te", "Te", "Be", "Be", "Be", "Be", "Be", "Te", "Te", "Te", "Te", "Te", "Be", "Be", "Be", "Be", "Be", "Te", "Te", "Te", "Te", "Te", "Be", "Be", "Be", "Be", "Be", "Te", "Te", "Te", "Te", "Te", "Be", "Be", "Be", "Be", "Be", "Te", "Te", "Te", "Te", "Te", "Be", "Be", "Be", "Be", "Be", "Te", "Te", "Te", "Te", "Te", "Be", "Be", "Be", "Be", "Be", "Te", "Te", "Te", "Te", "Te", "Ca", "Ca", "Ca", "Ca", "Au", "Au", "Au", "Au", "Au", "Au", "Au", "Au", "Au", "Au", "Au", "Au", "Au", "Au", "Au", "Ca", "Ca", "Ca", "Au", "Au", "Au", "Au", "Au", "Au", "Au", "Au", "Au", "Au", "Au", "Au", "Au", "Au", "Au", "Ca", "Ca", "Ca"], "cartesian_positions_angstrom": [[-1.953, 2.855, -16.529], [-8.879, 9.477, -16.423], [-10.87, 7.511, -16.05], [-6.224, 8.835, -15.916], [-4.739, 3.549, -15.74], [-3.491, 8.147, -15.803], [-5.566, 6.146, -15.64], [0.559, 2.22, -15.398], [-0.144, 4.91, -15.645], [2.642, 4.216, -14.854], [-2.858, 5.558, -14.799], [-8.227, 6.726, -14.658], [-7.893, 9.884, -13.925], [-2.212, 2.871, -13.596], [-10.3, 8.302, -13.033], [-5.829, 7.99, -12.971], [-1.95, 7.996, -12.977], [0.518, 3.878, -13.109], [-7.976, 6.072, -11.445], [-3.98, 5.936, -11.454], [-0.045, 5.96, -11.322], [-7.982, 10.065, -11.247], [-0.06, 1.944, -11.232], [-5.968, 6.013, -9.942], [-5.925, 10.002, -9.91], [-2.046, 5.955, -9.92], [1.944, 2.025, -9.872], [-2.074, 2.026, -9.867], [-5.97, 7.998, -8.512], [-2.005, 7.997, -8.537], [-9.981, 8.004, -8.487], [1.993, 4.014, -8.466], [-2.028, 4.007, -8.465], [-7.981, 8.007, -7.077], [-12.001, 8.001, -7.067], [-3.986, 8.004, -7.08], [-4.025, 4.005, -7.068], [-0.011, 4.005, -7.057], [0.002, 1.998, -5.66], [-7.997, 6.002, -5.67], [-7.998, 10.002, -5.666], [-0.007, 6.007, -5.658], [-4.006, 6.007, -5.664], [-6.004, 10.006, -4.245], [-2.001, 6.004, -4.245], [-6.004, 6.004, -4.245], [2.001, 2.001, -4.245], [-2.001, 2.001, -4.245], [-10.006, 8.005, -2.83], [-2.001, 8.005, -2.83], [-6.004, 8.005, -2.83], [2.001, 4.002, -2.83], [-2.001, 4.002, -2.83], [-4.002, 8.005, -1.415], [0.0, 4.002, -1.415], [-4.002, 4.002, -1.415], [-8.005, 8.005, -1.415], [4.002, 4.002, -1.415], [-8.005, 6.004, 0.0], [0.0, 6.004, 0.0], [-4.002, 6.004, 0.0], [-8.005, 10.006, 0.0], [0.0, 2.001, 0.0], [-2.001, 6.004, 1.415], [2.001, 2.001, 1.415], [-2.001, 2.001, 1.415], [-6.004, 6.004, 1.415], [-6.004, 10.006, 1.415], [-2.001, 8.005, 2.83], [2.001, 4.002, 2.83], [-2.001, 4.002, 2.83], [-6.004, 8.005, 2.83], [-10.006, 8.005, 2.83], [0.0, 4.002, 4.245], [-8.005, 8.005, 4.245], [4.002, 4.002, 4.245], [-4.002, 4.002, 4.245], [-4.002, 8.005, 4.245], [0.004, 6.007, 5.657], [-8.004, 9.996, 5.658], [0.002, 1.999, 5.648], [-4.014, 6.01, 5.655], [-8.008, 6.001, 5.66], [-2.01, 6.016, 7.054], [-1.988, 1.989, 7.072], [-6.013, 6.038, 7.082], [-10.012, 9.968, 7.084], [-6.006, 10.008, 7.093], [-1.99, 4.027, 8.463], [-6.019, 4.019, 8.472], [2.033, 3.979, 8.455], [-6.034, 8.013, 8.526], [-10.021, 7.974, 8.521], [-4.01, 3.986, 9.841], [0.061, 3.978, 9.846], [-4.015, 8.088, 9.894], [-8.023, 11.897, 9.972], [-8.057, 8.057, 10.001], [-0.037, 1.985, 11.185], [0.069, 6.014, 11.321], [-3.997, 6.026, 11.354], [-8.019, 6.017, 11.423], [-8.057, 9.963, 11.489], [-1.854, 3.908, 12.589], [-5.961, 4.016, 12.619], [-5.928, 8.201, 13.114], [1.583, 1.646, 13.681], [-7.39, 6.158, 14.969], [0.633, 4.407, 15.047], [-10.048, 6.867, 15.088], [-4.847, 5.138, 15.245], [3.371, 3.636, 15.145], [-2.015, 4.991, 15.333], [-3.207, 7.498, 15.266], [-1.226, 2.342, 15.174], [-7.976, 8.918, 15.221], [-4.05, 2.821, 16.885], [1.259, 1.528, 16.912], [-5.519, 8.09, 16.911], [-3.369, 5.938, 17.542], [2.09, 4.707, 17.369], [-8.474, 7.212, 17.325], [-0.992, 3.757, 18.014], [-7.673, 10.429, 17.907], [-6.363, 4.98, 18.006], [0.958, 5.72, 19.656], [-9.696, 8.394, 19.547], [-4.374, 7.049, 19.903], [-3.681, 4.373, 19.781], [1.66, 3.039, 19.646], [-5.04, 9.686, 19.553], [-1.686, 6.403, 19.762], [-0.358, 1.055, 19.642], [-7.022, 7.687, 19.612], [-0.934, 3.662, 21.336], [-7.606, 10.505, 21.106], [-6.228, 5.072, 21.32], [-3.985, 2.766, 22.033], [1.112, 1.429, 21.949], [-5.77, 8.437, 21.963], [2.132, 4.602, 22.373], [-8.627, 7.27, 22.273], [-3.041, 5.868, 22.481]]}, "structure_relaxed_in_r2scan": {"lattice_angstrom": [[4.002, 4.002, 0.0], [-12.007, 8.005, 0.0], [5.178, -0.792, 40.127]], "species": ["Au", "Au", "Au", "Au", "Au", "Au", "Au", "Au", "Au", "Au", "Au", "Au", "Au", "Ca", "Ca", "Ca", "Ca", "Au", "Te", "Te", "Te", "Te", "Te", "Be", "Be", "Be", "Be", "Be", "Te", "Te", "Te", "Te", "Te", "Be", "Be", "Be", "Be", "Be", "Te", "Te", "Te", "Te", "Te", "Be", "Be", "Be", "Be", "Be", "Te", "Te", "Te", "Te", "Te", "Be", "Be", "Be", "Be", "Be", "Te", "Te", "Te", "Te", "Te", "Be", "Be", "Be", "Be", "Be", "Te", "Te", "Te", "Te", "Te", "Be", "Be", "Be", "Be", "Be", "Te", "Te", "Te", "Te", "Te", "Be", "Be", "Be", "Be", "Be", "Te", "Te", "Te", "Te", "Te", "Be", "Be", "Be", "Be", "Be", "Te", "Te", "Te", "Te", "Te", "Ca", "Ca", "Ca", "Ca", "Au", "Au", "Au", "Au", "Au", "Au", "Au", "Au", "Au", "Au", "Au", "Au", "Au", "Au", "Au", "Ca", "Ca", "Ca", "Au", "Au", "Au", "Au", "Au", "Au", "Au", "Au", "Au", "Au", "Au", "Au", "Au", "Au", "Au", "Ca", "Ca", "Ca"], "cartesian_positions_angstrom": [[-1.976, 2.869, -16.574], [-8.848, 9.484, -16.467], [-10.848, 7.503, -16.004], [-6.201, 8.825, -15.904], [-4.748, 3.534, -15.718], [-3.517, 8.174, -15.657], [-5.56, 6.145, -15.539], [0.518, 2.181, -15.456], [-0.16, 4.884, -15.677], [2.635, 4.148, -14.863], [-2.85, 5.558, -14.855], [-8.242, 6.825, -14.715], [-7.893, 9.8, -13.943], [-2.209, 2.814, -13.672], [-10.412, 8.359, -13.086], [-5.794, 7.986, -12.96], [-1.934, 7.987, -12.975], [0.501, 3.857, -13.125], [-7.97, 6.072, -11.449], [-3.971, 5.937, -11.426], [-0.024, 5.974, -11.333], [-7.984, 10.104, -11.277], [-0.063, 1.961, -11.2], [-5.969, 6.01, -9.936], [-5.935, 10.002, -9.919], [-2.028, 5.954, -9.912], [1.961, 2.039, -9.864], [-2.073, 2.021, -9.851], [-5.978, 8.0, -8.51], [-2.005, 7.998, -8.53], [-9.983, 8.004, -8.493], [1.991, 4.016, -8.454], [-2.029, 4.008, -8.458], [-7.986, 8.005, -7.079], [-11.996, 8.004, -7.069], [-3.991, 8.002, -7.083], [-4.025, 4.008, -7.068], [-0.013, 4.004, -7.053], [0.001, 1.999, -5.656], [-7.998, 6.002, -5.669], [-7.998, 10.002, -5.665], [-0.007, 6.009, -5.655], [-4.006, 6.007, -5.662], [-6.004, 10.006, -4.245], [-2.001, 6.004, -4.245], [-6.004, 6.004, -4.245], [2.001, 2.001, -4.245], [-2.001, 2.001, -4.245], [-10.006, 8.005, -2.83], [-2.001, 8.005, -2.83], [-6.004, 8.005, -2.83], [2.001, 4.002, -2.83], [-2.001, 4.002, -2.83], [-4.002, 8.005, -1.415], [0.0, 4.002, -1.415], [-4.002, 4.002, -1.415], [-8.005, 8.005, -1.415], [4.002, 4.002, -1.415], [-8.005, 6.004, 0.0], [0.0, 6.004, 0.0], [-4.002, 6.004, 0.0], [-8.005, 10.006, 0.0], [0.0, 2.001, 0.0], [-2.001, 6.004, 1.415], [2.001, 2.001, 1.415], [-2.001, 2.001, 1.415], [-6.004, 6.004, 1.415], [-6.004, 10.006, 1.415], [-2.001, 8.005, 2.83], [2.001, 4.002, 2.83], [-2.001, 4.002, 2.83], [-6.004, 8.005, 2.83], [-10.006, 8.005, 2.83], [0.0, 4.002, 4.245], [-8.005, 8.005, 4.245], [4.002, 4.002, 4.245], [-4.002, 4.002, 4.245], [-4.002, 8.005, 4.245], [0.005, 6.006, 5.656], [-8.005, 9.998, 5.663], [0.005, 1.997, 5.65], [-4.013, 6.01, 5.654], [-8.011, 6.005, 5.66], [-2.008, 6.011, 7.054], [-1.986, 1.986, 7.07], [-6.013, 6.035, 7.08], [-10.012, 9.972, 7.086], [-6.007, 10.004, 7.095], [-1.988, 4.018, 8.463], [-6.016, 4.018, 8.467], [2.03, 3.98, 8.46], [-6.033, 8.013, 8.529], [-10.019, 7.975, 8.518], [-4.007, 3.985, 9.838], [0.061, 3.977, 9.849], [-4.005, 8.07, 9.892], [-8.025, 11.907, 9.959], [-8.056, 8.061, 9.989], [-0.034, 1.983, 11.197], [0.055, 6.018, 11.332], [-3.988, 6.021, 11.342], [-8.013, 6.018, 11.426], [-8.048, 9.966, 11.483], [-1.864, 3.898, 12.586], [-5.958, 4.023, 12.63], [-5.928, 8.217, 13.097], [1.592, 1.593, 13.658], [-7.402, 6.151, 14.962], [0.634, 4.376, 15.094], [-10.052, 6.846, 15.129], [-4.843, 5.196, 15.254], [3.352, 3.603, 15.175], [-2.04, 4.956, 15.323], [-3.174, 7.492, 15.274], [-1.188, 2.309, 15.207], [-7.976, 8.9, 15.222], [-4.053, 2.841, 16.835], [1.242, 1.549, 16.935], [-5.523, 8.099, 16.877], [-3.358, 5.952, 17.542], [2.063, 4.728, 17.377], [-8.462, 7.234, 17.325], [-0.998, 3.774, 18.02], [-7.666, 10.416, 17.91], [-6.365, 4.984, 18.003], [0.952, 5.718, 19.678], [-9.701, 8.389, 19.536], [-4.379, 7.04, 19.886], [-3.681, 4.37, 19.768], [1.674, 3.035, 19.633], [-5.046, 9.672, 19.519], [-1.686, 6.417, 19.759], [-0.351, 1.05, 19.607], [-7.03, 7.681, 19.623], [-0.952, 3.658, 21.216], [-7.6, 10.501, 21.035], [-6.162, 5.073, 21.294], [-3.978, 2.777, 22.038], [1.087, 1.474, 21.92], [-5.742, 8.442, 21.929], [2.137, 4.64, 22.344], [-8.644, 7.286, 22.271], [-3.039, 5.876, 22.451]]}}, {"contact_face": "(100)", "contact_strains_percent": [2.7, 2.7], "area_angstrom2": 64.1, "formula": "Au30Be32Ca10Te36", "electron_barrier_eV": 1.64, "hole_barrier_eV": 0.77, "interface_energy_J_per_m2": -0.05, "k_mesh": [4, 4, 1], "largest_force_eV_per_angstrom": 0.068, "relaxation_settled": true, "thickest_mixed_layer_angstrom": 0.0, "contact_atoms": 40, "contact_atoms_over_3.6_angstrom_from_the_semiconductors": 28, "structure_from_the_learned_potential": {"lattice_angstrom": [[8.005, 0.0, 0.0], [0.0, 8.005, 0.0], [-0.004, 4.105, 37.97]], "species": ["Au", "Au", "Au", "Au", "Au", "Au", "Au", "Au", "Au", "Au", "Ca", "Ca", "Ca", "Te", "Te", "Te", "Te", "Be", "Be", "Be", "Be", "Te", "Te", "Te", "Te", "Be", "Be", "Be", "Be", "Te", "Te", "Te", "Te", "Be", "Be", "Be", "Be", "Te", "Te", "Te", "Te", "Be", "Be", "Be", "Be", "Te", "Te", "Te", "Te", "Be", "Be", "Be", "Be", "Te", "Te", "Te", "Te", "Be", "Be", "Be", "Be", "Te", "Te", "Te", "Te", "Be", "Be", "Be", "Be", "Te", "Te", "Te", "Te", "Be", "Be", "Be", "Be", "Te", "Te", "Te", "Te", "Ca", "Ca", "Ca", "Au", "Au", "Au", "Au", "Au", "Au", "Au", "Au", "Au", "Au", "Ca", "Ca", "Au", "Au", "Au", "Au", "Au", "Au", "Au", "Au", "Au", "Au", "Ca", "Ca"], "cartesian_positions_angstrom": [[7.03, 7.061, -16.085], [4.884, 0.91, -16.098], [2.855, 2.907, -16.184], [1.062, 5.082, -16.247], [3.738, 6.174, -15.224], [0.143, 1.828, -15.201], [4.958, 3.124, -14.446], [7.011, 4.803, -14.473], [1.04, 6.969, -14.169], [2.862, 0.957, -14.186], [5.986, 8.009, -13.239], [1.991, 3.989, -13.189], [6.005, 4.002, -11.869], [3.923, 1.875, -11.395], [0.006, 1.851, -11.391], [3.995, 6.146, -11.393], [0.087, 6.126, -11.396], [1.957, 1.945, -9.924], [2.047, 6.063, -9.922], [6.021, 1.893, -9.897], [5.982, 6.116, -9.902], [2.005, 4.003, -8.558], [6.005, 4.003, -8.53], [2.002, 0.001, -8.449], [6.008, 8.004, -8.423], [3.979, 4.004, -7.108], [0.027, 4.004, -7.111], [3.985, 0.002, -7.04], [0.021, -0.0, -7.037], [4.002, 5.993, -5.661], [4.004, 2.013, -5.661], [0.001, 5.988, -5.66], [0.003, 2.016, -5.662], [6.004, 2.001, -4.245], [6.004, 6.004, -4.245], [2.001, 2.001, -4.245], [2.001, 6.004, -4.245], [6.004, 4.002, -2.83], [6.004, 8.005, -2.83], [2.001, 4.002, -2.83], [2.001, 8.005, -2.83], [0.0, 0.0, -1.415], [0.0, 4.002, -1.415], [4.002, 0.0, -1.415], [4.002, 4.002, -1.415], [0.0, 2.001, 0.0], [0.0, 6.004, 0.0], [4.002, 2.001, 0.0], [4.002, 6.004, 0.0], [2.001, 6.004, 1.415], [2.001, 2.001, 1.415], [6.004, 6.004, 1.415], [6.004, 2.001, 1.415], [2.001, 8.005, 2.83], [2.001, 4.002, 2.83], [6.004, 8.005, 2.83], [6.004, 4.002, 2.83], [4.002, 4.002, 4.245], [4.002, 0.0, 4.245], [8.005, 4.002, 4.245], [8.005, 0.0, 4.245], [4.016, 6.0, 5.659], [4.013, 1.999, 5.659], [-0.015, 6.003, 5.661], [-0.014, 2.001, 5.657], [1.997, 1.983, 7.037], [2.001, 6.019, 7.038], [6.001, 6.023, 7.11], [6.001, 1.974, 7.104], [1.999, 3.998, 8.425], [1.997, -0.002, 8.443], [6.002, 3.993, 8.529], [6.001, -0.002, 8.55], [0.104, 4.023, 9.9], [3.892, 3.98, 9.901], [0.051, 7.962, 9.914], [3.942, 0.045, 9.914], [0.128, 6.016, 11.384], [0.118, 1.916, 11.391], [3.867, 6.072, 11.375], [3.852, 1.981, 11.398], [5.996, 3.994, 11.882], [5.98, -0.006, 13.121], [1.996, 4.047, 13.272], [1.04, 1.086, 14.14], [2.795, 7.05, 14.208], [4.891, 4.919, 14.425], [7.051, 3.376, 14.514], [3.765, 1.891, 15.216], [0.071, 6.154, 15.189], [6.992, 1.019, 15.997], [4.891, 7.164, 16.042], [1.081, 2.943, 16.243], [2.879, 5.158, 16.261], [1.934, 0.054, 17.022], [5.922, 4.105, 17.183], [0.866, 4.979, 18.113], [5.047, 1.154, 17.944], [3.027, 3.142, 18.142], [6.908, 7.027, 17.923], [3.924, 6.09, 18.993], [7.962, 2.085, 18.975], [6.873, 5.166, 19.996], [3.05, 0.958, 19.84], [5.027, 2.992, 20.018], [0.885, 7.154, 19.849], [5.963, 0.069, 20.79], [1.937, 4.1, 20.929]]}, "structure_relaxed_in_r2scan": {"lattice_angstrom": [[8.005, 0.0, 0.0], [0.0, 8.005, 0.0], [-0.166, 4.124, 37.979]], "species": ["Au", "Au", "Au", "Au", "Au", "Au", "Au", "Au", "Au", "Au", "Ca", "Ca", "Ca", "Te", "Te", "Te", "Te", "Be", "Be", "Be", "Be", "Te", "Te", "Te", "Te", "Be", "Be", "Be", "Be", "Te", "Te", "Te", "Te", "Be", "Be", "Be", "Be", "Te", "Te", "Te", "Te", "Be", "Be", "Be", "Be", "Te", "Te", "Te", "Te", "Be", "Be", "Be", "Be", "Te", "Te", "Te", "Te", "Be", "Be", "Be", "Be", "Te", "Te", "Te", "Te", "Be", "Be", "Be", "Be", "Te", "Te", "Te", "Te", "Be", "Be", "Be", "Be", "Te", "Te", "Te", "Te", "Ca", "Ca", "Ca", "Au", "Au", "Au", "Au", "Au", "Au", "Au", "Au", "Au", "Au", "Ca", "Ca", "Au", "Au", "Au", "Au", "Au", "Au", "Au", "Au", "Au", "Au", "Ca", "Ca"], "cartesian_positions_angstrom": [[7.14, 7.355, -16.043], [4.982, 1.271, -16.158], [2.432, 2.985, -15.887], [0.949, 5.303, -16.738], [3.782, 6.214, -15.062], [-0.186, 2.11, -15.364], [4.801, 3.671, -14.824], [7.177, 4.911, -14.605], [1.196, 6.802, -14.269], [3.046, 0.819, -14.25], [5.952, 7.894, -13.248], [1.963, 3.973, -13.035], [5.989, 3.943, -12.1], [3.929, 1.837, -11.419], [-0.001, 1.815, -11.434], [4.006, 6.069, -11.352], [0.044, 6.066, -11.366], [1.964, 1.906, -9.94], [2.027, 6.021, -9.905], [6.014, 1.887, -9.921], [5.988, 6.004, -9.875], [1.998, 3.961, -8.55], [6.004, 3.946, -8.518], [1.997, -0.024, -8.46], [6.004, 7.969, -8.457], [3.985, 3.976, -7.108], [0.016, 3.975, -7.105], [3.994, -0.013, -7.057], [0.007, -0.018, -7.053], [4.001, 5.979, -5.669], [4.001, 1.996, -5.66], [-0.001, 5.977, -5.666], [0.002, 1.995, -5.659], [6.004, 2.001, -4.245], [6.004, 6.004, -4.245], [2.001, 2.001, -4.245], [2.001, 6.004, -4.245], [6.004, 4.002, -2.83], [6.004, 8.005, -2.83], [2.001, 4.002, -2.83], [2.001, 8.005, -2.83], [0.0, 0.0, -1.415], [0.0, 4.002, -1.415], [4.002, 0.0, -1.415], [4.002, 4.002, -1.415], [0.0, 2.001, 0.0], [0.0, 6.004, 0.0], [4.002, 2.001, 0.0], [4.002, 6.004, 0.0], [2.001, 6.004, 1.415], [2.001, 2.001, 1.415], [6.004, 6.004, 1.415], [6.004, 2.001, 1.415], [2.001, 8.005, 2.83], [2.001, 4.002, 2.83], [6.004, 8.005, 2.83], [6.004, 4.002, 2.83], [4.002, 4.002, 4.245], [4.002, 0.0, 4.245], [8.005, 4.002, 4.245], [8.005, 0.0, 4.245], [4.014, 5.992, 5.664], [4.012, 1.99, 5.659], [-0.003, 5.993, 5.666], [-0.004, 1.992, 5.659], [2.004, 1.968, 7.054], [2.01, 5.98, 7.063], [6.008, 5.986, 7.104], [6.007, 1.956, 7.092], [2.013, 3.96, 8.47], [2.009, -0.029, 8.458], [6.012, 3.953, 8.512], [6.009, -0.031, 8.532], [0.056, 3.96, 9.897], [3.972, 3.932, 9.908], [0.054, 7.932, 9.904], [3.963, -0.004, 9.908], [0.105, 5.957, 11.354], [0.107, 1.864, 11.405], [3.928, 6.002, 11.353], [3.891, 1.93, 11.421], [6.024, 3.923, 12.155], [5.991, -0.083, 13.082], [2.043, 4.047, 13.134], [0.894, 1.048, 14.178], [2.686, 6.959, 14.302], [4.74, 5.019, 14.584], [7.2, 3.901, 14.849], [4.121, 2.241, 15.353], [0.022, 6.501, 14.949], [6.938, 1.416, 16.087], [4.844, 7.477, 15.958], [1.495, 3.097, 15.953], [3.014, 5.43, 16.742], [1.928, 0.259, 17.024], [5.658, 4.143, 17.351], [0.674, 4.777, 18.033], [5.074, 1.248, 18.088], [2.856, 3.019, 18.32], [7.051, 7.031, 17.599], [4.086, 6.269, 19.136], [7.768, 2.18, 18.77], [6.693, 5.286, 19.853], [3.138, 0.762, 19.994], [4.764, 3.023, 20.345], [0.924, 7.046, 19.68], [6.137, 0.165, 20.622], [1.858, 4.272, 20.933]]}}], "notes_on_the_results": {"notes": ["in cells 1 and 2 the two interfaces together are rich in the semiconductor's anions, as the search could choose among a face's endings and add atoms; a real contact with fewer to draw on could have another barrier", "a negative interface energy may mean that the two crystals gain by reacting, or may come from where a free chemical potential was put in its range. The barrier is that of the arrangements found, and another search could give a different one", "the search could add or remove atoms at the chemical potentials given, as if from a reservoir, and the interface energy includes what that gained; had the two crystals been their only source, with pure elements left over, the same cells would give 0.80 J/m², or less if those elements reacted in turn"]}, "run_times": ["structure search with the learned potential PET-MAD, 2 runs (108 to 143 atoms): 567 to 595 s each on 16 vCPUs (AMD EPYC).", "r²SCAN relaxation in our DFT code, 2 runs (108 to 143 atoms): 237 to 568 s each on 16 vCPUs (Intel Xeon).", "r²SCAN single point in our DFT code (143 atoms): 1,255 s on 16 vCPUs (Intel Xeon).", "r²SCAN single point in our DFT code (108 atoms): 127 s on 16 vCPUs (AMD EPYC)."]}